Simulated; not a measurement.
{"formula": "C13H8Br3CuN2O", "space_group": "Pc", "property": "spin–orbit splittings at the band edges", "method": {"name": "r²SCAN with spin–orbit coupling", "program": "dft", "known_error": "In our tests on 11 semiconductors with no atom heavier than tellurium, r²SCAN's split-off energies were typically 5% under the measured ones (in Carrier and Wei, arXiv:cond-mat/0403409), while its gaps are usually too narrow, and its spin splittings have had only one test against measurement (Sakano et al., arXiv:1205.3005)."}, "notes": ["The bands, and so the gap, were made self-consistent with spin–orbit coupling, with no atom moved.", "Coordinates of k are in the reciprocal axes of the conventional cell.", "The remaining notes are on the crystal's structure and ground state.", "r²SCAN binds monovalent Cu in halides too weakly against divalent Cu and the metal, by 0.3 to 0.5 eV for each Cu atom in our tests against measurement. So it makes the real CuCl, CuBr and CuI unstable, and halides with less Cu too stable.", "r²SCAN+rVV10 puts Cu's and Ag's filled d levels too high, so such a compound's gap is typically 0.6 to 1.1 eV too narrow, and can close."], "structure": {"cell": {"a": 3.948, "b": 14.382, "c": 12.097, "beta": 102.14}, "sites": [["N", "2a", 0, 0.0359, 0], ["N", "2a", 0.0917, 0.3309, 0.3016], ["H", "2a", 0.1388, 0.4272, 0.5808], ["H", "2a", 0.4878, 0.3208, -0.0063], ["H", "2a", 0.5716, 0.3432, 0.7252], ["H", "2a", 0.5969, 0.4326, 0.464], ["H", "2a", 0.7632, 0.1588, 0.299], ["H", "2a", 0.8035, 0.4126, 0.9116], ["H", "2a", 0.876, 0.0411, 0.9184], ["H", "2a", 0.9824, 0.0247, 0.5406], ["Cu", "2a", 0.1579, 0.2551, 0.4352], ["C", "2a", 0.14, 0.4565, 0.1943], ["C", "2a", 0.2095, 0.1046, 0.0489], ["C", "2a", 0.2407, 0.4574, 0.6631], ["C", "2a", 0.2583, 0.4165, 0.3001], ["C", "2a", 0.2529, 0.1881, 0.9921], ["C", "2a", 0.401, 0.099, 0.1616], ["C", "2a", 0.4805, 0.4109, 0.7452], ["C", "2a", 0.467, 0.2585, 0.0416], ["C", "2a", 0.4984, 0.4633, 0.3817], ["C", "2a", 0.6084, 0.4502, 0.8517], ["C", "2a", 0.621, 0.1678, 0.2125], ["C", "2a", 0.6584, 0.2493, 0.1527], ["C", "2a", 0.8887, 0.3226, 0.2006], ["O", "2a", 0.9072, 0.3967, 0.1316], ["Br", "2a", 0.0097, 0.2035, 0.8405], ["Br", "2a", 0.3415, 0.01, 0.7432], ["Br", "2a", 0.7243, 0.2088, 0.5345]], "relaxed_in": "r²SCAN+rVV10", "starting_structure": "a measured one from the Crystallography Open Database"}, "values": {"r²SCAN_gap_without_the_coupling_eV": 1.54, "r²SCAN_gap_with_the_coupling_eV": 1.51, "valence_top_at": "near k = (0.04, 0, −0.21)", "conduction_bottom_at": "zone-boundary point k = (0, 0.5, 0)", "valence_spin_splitting_meV": 56, "conduction_spin_splitting_meV": 0, "conduction_spin_splitting_coefficient_α_eV_Å": "under 0.05"}, "ground_state": {"method": "r²SCAN+rVV10", "program": "dft", "energy_above_hull_meV_per_atom": 287, "magnetic_order": "none"}, "notes_on_the_results": {"notes": ["Without the coupling, neither edge is a threefold level that lies clear of the other bands, so no split-off energy is given.", "Spins at the valence edge: the next level's spin isn't opposed to the edge's. The edge and the nearest level with an opposed spin lie 56 meV apart. The edge lies 0.117 Å⁻¹ from Γ, where time reversal makes them meet, and 18 meV higher than the band there. At Γ another level lies only 8.3 meV away, so no one linear coefficient describes it. In the directions that were tried, a step of 0.004 Å⁻¹ parts the two levels nearest the gap as an α of up to 0.39 eV Å would, which doesn't count.", "Spins at the conduction edge: the band's two branches lie within 1 meV of each other. Near the zone-boundary point k = (0, 0.5, 0) they have no splitting that is linear in k, or one with a coefficient under 0.05 eV Å. The fit gives about 0.005, which is too small to be resolved here."]}, "run_times": {"this_property": ["r²SCAN single point, 2 runs (56 atoms): 17 s (16 k-points) and 40 s (64 k-points) on 16 vCPUs (AMD EPYC).", "r²SCAN single point with band energies, 2 runs (56 atoms, 16 k-points): 29 s (bands at 27 k-points) and 64 s (bands at 86 k-points) on 16 vCPUs (AMD EPYC).", "r²SCAN+SOC single point with band energies (56 atoms, 16 k-points, with a search for the band edges over many further k-points): 3.6 min on 16 vCPUs (AMD EPYC).", "Together these used 97 vCPU-minutes."]}}